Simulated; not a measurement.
{"formula": "RbK2LaF6", "space_group": "R3", "property": "relaxed structure and formation energy", "method": {"name": "r²SCAN", "program": "dft", "known_error": "On oxides and halides in our tests, it missed measured formation enthalpies by 0.07 eV per atom and volumes by 1% on average. Its competing phases and elements may have used any of our builds. Put on one zero, their energies agreed within 0.13 meV per atom in nine of ten, but about one magnetic run in fifty ended in another state."}, "notes": ["A learned potential took the relaxation's first steps, and DFT finished it. No distortion of lower symmetry was looked for, except any that an order of spins or orbitals brings, so the crystal may be unstable against one.", "The hull is built from a list of measured and predicted phases of these elements, in the same method. Most of those were relaxed by a learned potential and then loosely by DFT, which in a few left the potential's cell as it was.", "A label such as K1 counts that element's sites, in the structure's order.", "The formation energy is relative to bcc Rb, bcc K, double hcp La and F₂ molecules.", "Our list of phases has no other structure of this formula, so none was compared.", "The gap of a halide in r²SCAN is typically 25 to 35% too narrow, by our tests."], "values": {"formation_energy_eV_per_atom": -3.512, "energy_above_hull_meV_per_atom": 63, "cohesive_energy_eV_per_atom": 4.68, "band_gap_eV": 6.86, "gap_is_direct": false, "least_direct_gap_eV": 6.91, "density_g_per_cm3": 3.21, "volume_Å3_per_atom": 21.57, "magnetic_order": "none", "dimensions_of_bonding": 3, "is_polar": true, "nearest_neighbours_Å": {"La–F": 2.33, "K–F": 2.59, "Rb–F": 2.75}, "neighbours": {"Rb": "6 F (3 at 2.75 and 3 at 2.86 Å) [RbF₆ octahedron, angles 79 to 105°]", "K1": "6 F (3 at 2.59 and 3 at 2.72 Å)", "K2": "6 F (3 at 2.65 and 3 at 2.72 Å) [KF₆ octahedron, angles 67 to 107°]", "La": "6 F (3 at 2.33 and 3 at 2.34 Å) [LaF₆ octahedron, angles 80 to 102°]", "F1": "1 La at 2.33 Å, 2 K at 2.65 and 2.72 Å and 1 Rb at 2.86 Å", "F2": "1 La at 2.34 Å, 2 K at 2.59 and 2.72 Å and 1 Rb at 2.75 Å"}, "shortest_distances_of_other_pairs_Å": {"K–La": 3.65, "Rb–K": 3.68}, "lowest_mixture_of_other_formulas": [{"formula": "RbLaF4", "space_group": "Pnma", "share_of_atoms": 0.6, "formation_energy_eV_per_atom": -4.007, "structure_is_from": "the Materials Project"}, {"formula": "KF", "space_group": "Fm-3m", "share_of_atoms": 0.4, "formation_energy_eV_per_atom": -2.929, "structure_is_from": "the Materials Project"}], "energy_above_that_mixture_meV_per_atom": 63}, "structure": {"cell": {"a": 6.635, "c": 16.968}, "sites": [["Rb", "3a", 0, 0, 0], ["K", "3a", 0, 0, 0.217], ["K", "3a", 0, 0, 0.7238], ["La", "3a", 0, 0, 0.5088], ["F", "9b", 0.0383, 0.7045, 0.1147], ["F", "9b", 0.0747, 0.4005, 0.2674]], "relaxed_in": "r²SCAN", "before_relaxation": {"source": "a calculated one from the Alexandria database", "space_group": "R3", "cell": {"a": 6.702, "c": 17.24}, "sites": [["Rb", "3a", 0, 0, 0], ["K", "3a", 0, 0, 0.2177], ["K", "3a", 0, 0, 0.7237], ["La", "3a", 0, 0, 0.5099], ["F", "9b", 0.0443, 0.7041, 0.1137], ["F", "9b", 0.0707, 0.4017, 0.2656]]}}, "notes_on_the_results": {"notes": ["No moments survive from a start with parallel spins.", "The band gap is indirect, from the zone-boundary point k = (0, 0.5, 1) to Γ. The least direct gap lies at Γ. Here k is in the reciprocal axes of the conventional cell."]}, "run_times": {"relaxation_and_ground_state": ["The learned potential PET-MAD, first guess at the structure, which DFT may not use (10 atoms): 19 s on 4 vCPUs (Intel Xeon).", "r²SCAN single point, 2 runs (10 atoms): 11 s (50 k-points, spin-polarised) and 17 s (6×6×6 k-mesh) on 4 vCPUs (Intel Xeon).", "r²SCAN relaxation (10 atoms, 50 k-points, 5 steps): 11 s on 4 vCPUs (Intel Xeon).", "r²SCAN single point with band energies, 2 runs (10 atoms, 50 k-points): 8 s (bands at 11 k-points) and 20 s (bands at 68 k-points) on 4 vCPUs (Intel Xeon).", "Together these used 5.7 vCPU-minutes."]}}